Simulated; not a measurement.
{"formula": "Ta4MoMn", "space_group": "P4/mmm", "property": "Bader charges", "method": {"name": "r²SCAN, with Bader's analysis of the density", "program": "our DFT code", "known_error": "In our tests on over 100 crystals, our DFT code's and VASP's mean charges of an element differed by 0.01 e in the median, and by about 0.3 e at most, in perchlorates, where our DFT code's match a calculation with all the electrons."}, "notes": ["A Bader charge is not an oxidation state: in a salt it's usually smaller, and in an alloy it also counts how the atoms share the space.", "Our own script averages the atoms' charges, and gives any maximum of the density on a bond between two like atoms of a non-metal or metalloid to those atoms.", "Electrons between the atoms, as in an electride, count as an atom's unless the density has a maximum there.", "The values leave out spin–orbit coupling."], "structure": {"cell": {"a": 3.162, "c": 9.78}, "sites": [["Ta", "2g", 0, 0, 0.3483], ["Ta", "2h", 0.5, 0.5, 0.1631], ["Mo", "1a", 0, 0, 0], ["Mn", "1d", 0.5, 0.5, 0.5]], "relaxed_in": "r²SCAN", "starting_structure": "a calculated one from the Alexandria database"}, "values": {"mean_charges_e": {"Ta": 0.32, "Mo": -0.6, "Mn": -0.69}, "mean_basin_volumes_Å3": {"Ta": 16.5, "Mo": 17.3, "Mn": 14.5}}, "ground_state": {"method": "r²SCAN", "program": "our DFT code", "energy_above_hull_meV_per_atom": 23, "magnetic_order": "none"}, "run_times": {"this_property": ["Our DFT code, r²SCAN single point with Bader charges (6 atoms, 968 k-points): 25 s on 4 vCPUs (AMD EPYC)."]}}